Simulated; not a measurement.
{"formula": "Sr3(PO4)2", "space_group": "R-3m", "property": "relaxed structure and ground state", "method": {"name": "PBEsol", "program": "dft", "in_general": "The crystal is relaxed with density functional theory in a plane-wave PAW code, using PBEsol, a GGA functional, with spin. DFT starts from a learned potential's guess (PET-MAD or PET-OMat) where that lies near the starting structure, and from the starting structure too where the guess goes far. A few collinear magnetic orders are tried wherever a moment survives, and the relaxation keeps the starting symmetry unless such an order lowers it. All this is at 0 K, for perfectly ordered crystals, without zero-point energy, spin–orbit coupling, a Hubbard U or long-range dispersion forces."}, "structure": {"cell": {"a": 5.366, "c": 19.729}, "sites": [["Sr", "3a", 0, 0, 0], ["Sr", "6c", 0, 0, 0.2066], ["P", "6c", 0, 0, 0.4068], ["O", "6c", 0, 0, 0.3288], ["O", "18h", 0.1575, 0.8425, 0.5665]], "relaxed_in": "PBEsol", "starting_structure": "a measured one from the Crystallography Open Database", "before_relaxation": {"space_group": "R-3m", "cell": {"a": 5.388, "c": 19.786}, "sites": [["Sr", "3a", 0, 0, 0], ["Sr", "6c", 0, 0, 0.2067], ["P", "6c", 0, 0, 0.4065], ["O", "6c", 0, 0, 0.3284], ["O", "18h", 0.1562, 0.8438, 0.5669]]}}, "values": {"volume_Å3_per_atom": 12.61, "density_g_per_cm3": 4.58, "formation_energy_eV_per_atom": -2.988, "band_gap_eV": 5.59, "least_direct_gap_eV": 5.76, "magnetic_order": "none"}, "measured": ["Measured at 300 K: a = 5.388 Å and c = 19.786 Å (Ji et al., The Journal of Physical Chemistry C, 2015; COD 1529463). The relaxed volume is 1.1% smaller. In the measured cell, the relaxed fractional coordinates put every atom within 0.02 Å of its measured place."], "notes_on_the_results": {"notes": ["Relaxed Sr₃(PO₄)₂: space group R-3m, 13 atoms in the primitive cell, 12.61 Å³ per atom, 4.58 g/cm³", "Neighbours: Sr1 has 12 O (6 at 2.56 and 6 at 3.10 Å). Sr2 has 10 O (1 at 2.41, 3 at 2.66 and 6 at 2.74 Å). P has 4 O (1 at 1.54 and 3 at 1.56 Å). O1 has 1 P at 1.54 Å and 4 Sr (1 at 2.41 and 3 at 3.10 Å). O2 has 1 P at 1.56 Å and 4 Sr (1 at 2.56, 1 at 2.66 and 2 at 2.74 Å). The shortest Sr–P distance is 3.27 Å and Sr–Sr 3.48 Å.", "Formation energy: −2.988 eV per atom, from fcc Sr (space group Fm-3m), black P (space group Cmce; measured enthalpies usually start from red P or else from white P, which lies higher) and O₂ molecules.", "Magnetism: no moments survive from a start with parallel spins.", "Band gap (PBEsol): 5.59 eV, indirect, from the zone-boundary point k = (0, 0, 1.5) to Γ. The least direct gap is 5.76 eV, at Γ. Here k is in the reciprocal axes of the conventional cell."]}, "run_times": {"this_calculation": ["PBEsol single point, 2 runs (13 atoms): 5 s (108 k-points, spin-polarised) and 6 s (245 k-points) on 4 vCPUs (AMD EPYC).", "PBEsol relaxation (13 atoms, 108 k-points, 6 steps): 8 s on 4 vCPUs (AMD EPYC).", "PBEsol single point with band energies, 2 runs (13 atoms, 108 k-points): 6 s (bands at 17 k-points) and 10 s (bands at 51 k-points) on 4 vCPUs (AMD EPYC).", "Together these used 2.3 vCPU-minutes."]}}